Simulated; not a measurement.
{"formula": "Rb2(OH)Br", "space_group": "P2_1/m", "property": "point defect", "of": {"defect": "O vacancy"}, "method": {"name": "r²SCAN+rVV10 supercell at one k-point, searched from several starting structures in PBEsol, corrected for its size, and set against HSE06's band edges", "program": "VASP 6.6.1, with our DFT code for the band edges and the permittivity, and pydefect 0.10.1 for the correction", "known_error": "Seven anion vacancies' levels were 0.6 eV from measured ones on average; formation energies were 0.5 eV off for Schottky and Frenkel pairs, nearly all in halides, and a like calculation of neutral oxygen vacancies was 0.8 eV off."}, "notes": ["Charges from +2 to 0 were calculated, in a supercell of 50 atoms whose images lie 10.3 Å apart. There, at one mean-value k-point, away from Γ, VASP relaxed seven defect structures with PBEsol, and then, with r²SCAN+rVV10, the best at each charge that the defect held. A relaxation stops, often at its first step in the second functional, once it is predicted to gain under 4 meV more in the first or 8 meV in the second, and that gain is counted. One that runs out of steps may have up to 50 meV left. The size correction (after Kumagai and Oba) uses a static permittivity of 4.9 to 6.2 by axis.", "The remaining notes are on the crystal's structure and ground state.", "The gap in r²SCAN+rVV10 is typically 20 to 30% too narrow, by our tests."], "caution": "Some of these results are doubtful; see the notes after them.", "values": {"host_band_gap_eV": 5.05, "stable_charges": [2, 0], "further_charges_may_be_stable": true, "transition_levels": [{"charges": "+2/0", "above_valence_band_eV": 1.57, "below_conduction_band_eV": 3.48}], "formation_energy_with_fermi_level_at_valence_band_top_eV": {"+2": -2.81, "+1": -0.76, "0": 0.33}, "formation_energy_with_fermi_level_in_mid_gap_eV": 0.33, "growth_for_these_energies": {"favours_the_defect": "most", "chemical_potentials_from_elements_at_0_K_eV": {"O": -3.66}, "in_equilibrium_with": ["the phases into which the crystal would decompose, in its place", "H₂ gas at 1000 K and 1 bar", "elemental Rb", "solid RbOH from the Materials Project"]}, "opposite_growth": {"chemical_potentials_from_elements_at_0_K_eV": {"O": -1.1}, "in_equilibrium_with": ["the phases into which the crystal would decompose, in its place", "O₂ gas at 1000 K and 1 bar"], "adds_to_formation_energy_eV": 2.56}, "capture_of_a_carrier": {"charge_before": 2, "captures": "electron", "zero_phonon_line_eV": 3.01, "relaxation_energy_eV": 1.96, "mean_phonon_energy_meV": null, "huang_rhys_factor": null, "classical_barrier_to_nonradiative_capture_eV": null, "emission_peak_if_radiative_eV": 1.05, "emission_width_at_300_K_eV": 0.75}}, "structure": {"cell": {"a": 6.848, "b": 4.43, "c": 8.845, "beta": 108.38}, "sites": [["Rb", "2e", 0.207, 0.25, 0.3831], ["Rb", "2e", 0.2175, 0.25, 0.9643], ["O", "2e", 0.808, 0.25, 0.8291], ["H", "2e", 0.6595, 0.25, 0.7886], ["Br", "2e", 0.6764, 0.25, 0.3016]], "relaxed_in": "r²SCAN+rVV10", "starting_structure": "a calculated one from the Materials Project"}, "ground_state": {"method": "r²SCAN+rVV10", "program": "our DFT code", "energy_above_hull_meV_per_atom": 9, "magnetic_order": "none"}, "notes_on_the_results": {"notes": ["Aligned by the mean electrostatic potential, HSE06's valence-band top lies 0.76 eV below r²SCAN+rVV10's, and its conduction-band bottom 0.30 eV above r²SCAN+rVV10's, whose gap is 3.99 eV with the supercell's settings. Unless it is said below, a deep level stays put while those edges move, so its depth changes by that edge's shift.", "The level (+2/0) takes more than one electron at once (negative U), and there the charge +1 lies 0.47 eV higher.", "At a charge of +2, one H atom nearby moves 1.9 Å away from the site, and then has 2 Br at 1.70 to 1.73 Å. At a charge of 0, one H atom nearby moves 1.2 Å, into the empty site, and then has 5 Rb at 2.74 to 2.95 Å.", "These energies put the crystal 9 meV per atom above its competing phases of other formulas, which is within the functional's error, so it is taken as level with them, which narrows the chemical potentials' range or fixes them.", "At a charge of +2 the defect can capture an electron from the conduction-band bottom, which frees 3.01 eV. The atoms then rearrange, by 8.5 amu^½ Å in mass-weighted distance, and give 1.96 eV to phonons, so the emission peaks at 1.05 eV. Of that relaxation, 0.40 eV is the correction for the cell's size, mostly for the ions' polarisation beyond it. The motion and its forces are only those within the cell. An atom moves by 1.5 Å or more, so that distance is too long if a like site lies nearer. By the forces that set off that motion, the phonons' mean energy is 9 meV, and so the Huang–Rhys factor is 215. That makes the band 0.31 eV wide at half its height in the cold, and 0.75 eV at 300 K. The two states' parabolas cross 0.14 eV up, which is the classical barrier to capture without light. Any error in HSE06's gap passes into these energies. This capture is at the level (+2/+1), 2.04 eV above the valence-band top and 3.01 eV below the conduction-band bottom. That isn't among the levels above, since the state at a charge of +1 misses being stable by 0.47 eV where it comes nearest. In that state, with one unpaired electron and 89% of the atoms' spin on one H and one Br, its nearest H (at first 0.97 Å away) moves about 0.45 Å outwards. One pair of parabolas doesn't describe so long a move, so the phonons' energy, the Huang–Rhys factor and the barrier can't be trusted. In our tests in GaN, this method's emission peaks were 0.15 to 0.9 eV too low.", "No run was made at a negative charge, since the search stops where PBEsol shows no level of the defect's own for more electrons, so such a state isn't ruled out.", "Br₂, H₂ and O₂ are taken as no richer than at 1000 K and 1 bar, and all else is at 0 K. With the Fermi level less than 1.40 eV above the valence-band top its energy is below zero, so it would form until it had pushed the Fermi level back.", "At a charge of 0 it has in effect become H on O's site beside a vacancy of H. No barrier to that change was calculated, so a plain vacancy may persist, with other levels. Only the nearest neighbours are listed, so longer bonds may be left out. HSE06 often makes so wide a gap too narrow, by a few tenths of an eV or, in the widest, by over 2 eV, so levels may lie further from one edge or both than is given, and one just inside the true gap may be missed. The edges' error also passes into the formation energies of charged states, and of those with a shallow or localised carrier."]}, "run_times": {"this_property": ["Our DFT code, r²SCAN single point, 2 runs (10 atoms): 7 s (36 k-points) and 13 s (144 k-points) on 4 vCPUs (AMD EPYC).", "Our DFT code, r²SCAN single point with band energies (10 atoms, 36 k-points, bands at 96 k-points): 9 s on 16 vCPUs (AMD EPYC).", "Our DFT code, r²SCAN single point with band energies (10 atoms, 36 k-points, bands at 37 k-points): 7 s on 4 vCPUs (AMD EPYC).", "Our DFT code, HSE06 single point with band energies (10 atoms, 30 k-points, bands at 3 k-points): 73 s on 16 vCPUs (Intel Xeon).", "Our DFT code, r²SCAN single point with band energies (10 atoms, 80 k-points, bands at 4 k-points): 9 s on 4 vCPUs (Intel Xeon).", "Our DFT code, r²SCAN DFPT Γ-point phonons, permittivity and Born charges with their ground state (10 atoms, 36 k-points, further k-points of its own for the field's response): 23 s on 16 vCPUs (Intel Xeon).", "pydefect, finite-size charge corrections, 9 runs: 2 to 3 s each on 4 vCPUs (AMD EPYC), summing to 19 s.", "Its runs, timed or not, include those on the perfect crystal, and any on an element, but not those behind its hull of competing phases."]}}